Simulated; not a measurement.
{"formula": "RbTlMgF4", "space_group": "I4mm", "property": "spin–orbit splittings at the band edges", "method": {"name": "r²SCAN with spin–orbit coupling", "program": "dft", "known_error": "In our tests on 11 semiconductors with no atom heavier than tellurium, r²SCAN's split-off energies were typically 5% under the measured ones (in Carrier and Wei, arXiv:cond-mat/0403409), while its gaps are usually too narrow, and its spin splittings have had only one test against measurement (Sakano et al., arXiv:1205.3005)."}, "notes": ["The bands, and so the gap, were made self-consistent with spin–orbit coupling, with no atom moved.", "Coordinates of k are in the reciprocal axes of the conventional cell.", "The remaining notes are on the crystal's structure and ground state.", "Without spin–orbit coupling, the gap in r²SCAN of a halide of Tl or Pb is typically about 10% too narrow.", "With spin–orbit coupling a gap in r²SCAN is usually too narrow, so it needn't be nearer the real one than the gap without."], "structure": {"cell": {"a": 4.03, "c": 14.048}, "sites": [["Rb", "2a", 0, 0, 0], ["Tl", "2a", 0, 0, 0.2988], ["Mg", "2a", 0, 0, 0.653], ["F", "2a", 0, 0, 0.5129], ["F", "2a", 0, 0, 0.7947], ["F", "4b", 0, 0.5, 0.1548]], "relaxed_in": "r²SCAN", "starting_structure": "a calculated one from the Alexandria database"}, "values": {"r²SCAN_gap_without_the_coupling_eV": 4.66, "r²SCAN_gap_with_the_coupling_eV": 4.36, "valence_top_at": "near k = (0.5, 0, 0)", "conduction_bottom_at": "near k = (0.5, 0, 0)", "valence_spin_splitting_meV": 2, "conduction_spin_splitting_meV": 39}, "ground_state": {"method": "r²SCAN", "program": "dft", "energy_above_hull_meV_per_atom": 13, "magnetic_order": "none"}, "notes_on_the_results": {"notes": ["Without the coupling, neither edge is a threefold level that lies clear of the other bands, so no split-off energy is given.", "Spins at the valence edge: the band's two branches lie 2.1 meV apart. The edge is a valley away from the k-points at which time reversal makes them meet, so it has no linear coefficient. Of such points the band comes nearest to the edge at the zone-boundary point k = (0.5, 0, 0.5), 1.2 meV lower, near which its branches part by 2αk, with α of 0.07 eV Å along [1 0 0] and next to nothing across it.", "Spins at the conduction edge: the band's two branches lie 39 meV apart. The edge is a valley away from the k-points at which time reversal makes them meet, so it has no linear coefficient. Of such points the band comes nearest to the edge at the zone-boundary point k = (0.5, 0, 0.5), 19 meV higher, near which its branches part by 2αk, with α of 0.14 eV Å along [1 0 −1], 0.09 along [0 1 0], and next to nothing at right angles to both."]}, "run_times": {"this_property": ["r²SCAN+SOC single point with band energies (7 atoms, 72 k-points, with a search for the band edges over many further k-points): 10 s on 16 vCPUs (Intel Xeon)."]}}